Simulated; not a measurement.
{"material": "P4₂/mnm Ti₂N(110) on P6₃/mmc Nb₂AlC(10-10)", "family": "joints between two conductors", "design": {"substrate": "Nb2AlC", "film": "Ti2N", "fit": 1}, "method": "One abrupt interface between two stoichiometric slabs in vacuum, at 0 K, with the film strained to the substrate. Indices are on the axes of each space group's standard setting. Each crystal was relaxed beforehand in r²SCAN+rVV10 in VASP. The learned potential PET-MAD ranked its faces and endings, and with D3 chose the arrangement, and but for magnetic metals and some other magnets set the film's thinning and inner displacements and each slab's far face, which DFT holds as they are. r²SCAN+rVV10 in our DFT code (PAW, 480 eV, dipole correction) relaxed up to 6 Å on each side of the interface, and the same atoms of each slab alone, for up to three pairs of endings. The values are those of the pair with the highest work of separation less the cost of its two cuts, which is the potential's less what the bare slabs gain in DFT.", "check_against_measurements": {"summary": "The works were compared with published values for 30 pairs. The 6 pairs of solid elements, whose values rest on estimated surface energies, were 0.27 J/m² off (root mean square), but the 24 of a metal on a carbide, nitride or boride, mostly measured as liquid drops and then raised by 28% (the median by which the solid metals' calculated surface energies exceed their liquids' measured surface tensions), were 1.3 J/m² too high on average, and their differences hardly beat predicting none (1.15 against 1.26 J/m²). The work functions of 41 faces, nearly all of elements, were 0.31 eV off, and 0.11 eV too low on average. Works between other compounds, and the distance, are unchecked. About a fifth of the library was added after this comparison: most of its magnets, ordered alloys and semimetals, every crystal of over 24 atoms, and those with Pr, Nd or a noble gas.", "properties": {"work of separation": {"bar": "missed, with an error in a change of 1.18 J/m², against a bar of 0.45 and 1.44 for predicting no change", "least_change_taken_as_resolved": "1.45 J/m²"}, "contact potential": {"bar": "missed, with an error in a change of 0.41 eV, against a bar of 0.30 and 0.82 for predicting no change", "least_change_taken_as_resolved": "0.45 eV"}}}, "warnings": ["Nothing tests how far the two crystals would react in time, or whether this interface could be grown. Other faces, endings or oxygen contents can give very different values."], "caution": "Some of these results are doubtful; see the notes after them.", "substrate": {"formula": "Nb2AlC", "space_group": "P6_3/mmc", "lattice_lengths_A": [3.097, 3.097, 13.922], "face": "(10-10)", "cells_in_the_ending": 1, "outer_planes_before_relaxing": "Al, Nb₂ at 0.9 Å, C₂ at 1.8 Å, Nb₂Al at 2.7 Å", "on_the_relaxed_bare_face": "each element's outermost atom lies at a depth of 0.0 Å for Al, 0.9 Å for Nb and 1.5 Å for C", "bare_work_function_eV": 4.15}, "film": {"formula": "Ti2N", "space_group": "P4_2/mnm", "lattice_lengths_A": [4.933, 4.933, 3.024], "face": "(110)", "cells_in_the_ending": 1, "outer_planes_before_relaxing": "Ti, Ti at 0.7 Å, Ti₂N₂ at 2.1 Å", "on_the_relaxed_bare_face": "each element's outermost atom lies at a depth of 0.0 Å for Ti and 1.8 Å for N", "note": "The lattice lengths are the unstrained crystal's, and the bare levels the strained film's.", "bare_work_function_eV": 3.35}, "fit": "2 cells of Ti₂N(110) on 1 of Nb₂AlC(10-10), with [001] along [1-210], in 43.1 Å² and 88 atoms; the film is strained by +2.4% and −0.2% in the plane and −0.4% along its normal", "values": {"work_of_separation_J_per_m2": 3.6, "shortest_distance_across_A": 2.12, "contact_potential_eV": -0.79}, "standard_errors": {}, "definitions": {"work_of_separation_J_per_m2": "The energy to part the interface into two relaxed slabs, with the film still strained.", "shortest_distance_across_A": "The shortest distance between an atom of the substrate and one of the film.", "contact_potential_eV": "The film's work function less the substrate's, on the bare faces that join."}, "search": ["the learned potential PET-MAD, with D3's dispersion, relaxed 30 placings of 3 pairs of endings, and has a work of separation of 4.04 J/m² for this one", "Nb₂AlC ends, before relaxing and in one cell of its face, in Al, Nb₂ at 0.9 Å, C₂ at 1.8 Å, Nb₂Al at 2.7 Å", "Ti₂N ends, before relaxing and in one cell of its face, in Ti, Ti at 0.7 Å, Ti₂N₂ at 2.1 Å"], "other_endings": ["in the same DFT with Ti₂N ending in Ti, Ti₂N₂ at 1.4 Å, Ti at 2.8 Å, which ranks 0.56 J/m² behind: contact potential −0.48 eV and work of separation 3.04 J/m², with a bare work function of 3.66 eV for Ti₂N and N–Al nearest across (its joined cell's furthest atom, of Nb, moved 0.53 Å)", "in the same DFT with Ti₂N ending in Ti₂N₂, Ti at 1.4 Å, Ti at 2.1 Å, which ranks 1.18 J/m² behind: contact potential −1.10 eV and work of separation 2.43 J/m², with a bare work function of 3.05 eV for Ti₂N and N–Al nearest across (its joined cell's furthest atom, of Al, moved 0.56 Å)"], "bonding": "shortest distance across 2.12 Å (Ti–C, the film's atom first); contacts within 1.17 times their covalent radii and 0.7 Å of both atoms' shortest: Ti–C 4.6 per nm² at 2.12 Å, Ti–Al 2.3 per nm² at 2.62 Å, Ti–Nb 23.2 per nm² at 2.79–3.15 Å", "structure": {"cell_A": [[3.097, 0.0, 0.0], [0.0, 13.922, 0.0], [0.0, 0.0, 40.32]], "symbols": "Al Nb Nb C C Nb Nb Al Nb Nb Al C C Nb Nb Al Nb Nb Al C C Nb Nb Al Nb Nb Al C C Nb Nb Al Nb Nb Al C C Nb Nb Al Ti Ti N N Ti Ti Ti Ti N N Ti Ti Ti Ti N N Ti Ti Ti Ti N N Ti Ti Ti Ti N N Ti Ti Ti Ti N N Ti Ti Ti Ti N N Ti Ti Ti Ti N N Ti Ti", "substrate_atoms": 40, "positions_from_the_learned_potential_A": [[3.1, 10.44, 6.96], [1.55, 8.15, 7.59], [1.55, 12.73, 7.59], [3.1, 0.14, 8.18], [0.0, 6.8, 8.18], [1.55, 5.73, 9.21], [1.55, 1.22, 9.21], [1.55, 10.44, 9.28], [0.0, 8.19, 10.08], [0.0, 12.69, 10.09], [0.0, 3.48, 10.15], [1.55, 0.02, 10.99], [1.55, 6.94, 10.99], [0.0, 5.71, 11.88], [3.1, 1.25, 11.88], [3.09, 10.44, 11.85], [1.55, 8.21, 12.75], [1.55, 12.67, 12.75], [1.55, 3.48, 12.75], [3.1, 0.0, 13.65], [3.1, 6.96, 13.65], [1.55, 5.71, 14.54], [1.55, 1.25, 14.54], [1.55, 10.44, 14.54], [0.0, 8.25, 15.46], [0.0, 12.64, 15.46], [3.1, 3.48, 14.9], [1.55, 13.82, 16.38], [1.55, 7.06, 16.38], [0.0, 5.74, 17.14], [0.0, 1.22, 17.13], [0.0, 10.44, 17.49], [1.55, 8.15, 18.29], [1.55, 12.73, 18.3], [1.55, 3.48, 16.92], [0.0, 0.12, 19.02], [0.0, 6.83, 19.02], [1.55, 5.51, 19.78], [1.55, 1.44, 19.78], [0.0, 3.48, 18.95], [1.56, 4.89, 33.15], [1.56, 9.03, 33.15], [0.01, 10.44, 33.36], [1.56, 6.96, 33.16], [0.01, 6.96, 31.91], [0.01, 10.44, 31.22], [1.56, 8.38, 29.82], [1.56, 5.54, 29.82], [0.01, 6.96, 29.84], [1.56, 10.44, 29.81], [0.01, 10.45, 28.43], [0.01, 6.97, 27.78], [1.56, 4.9, 26.37], [1.56, 9.04, 26.37], [0.01, 10.45, 26.37], [1.56, 6.97, 26.37], [0.01, 6.94, 25.0], [0.01, 10.45, 24.32], [1.56, 8.46, 23.08], [1.56, 5.63, 22.81], [0.01, 7.04, 22.97], [1.56, 10.45, 22.79], [0.01, 10.45, 21.35], [0.01, 7.53, 21.0], [1.56, 11.85, 33.15], [1.56, 2.07, 33.15], [0.01, 3.48, 33.36], [1.56, 13.92, 33.16], [0.01, 0.0, 31.91], [0.01, 3.48, 31.22], [1.56, 1.42, 29.82], [1.56, 12.51, 29.82], [0.01, 0.0, 29.84], [1.56, 3.48, 29.81], [0.01, 3.48, 28.43], [0.01, 0.0, 27.78], [1.56, 11.86, 26.37], [1.56, 2.07, 26.37], [0.01, 3.49, 26.37], [1.56, 0.0, 26.37], [0.01, 0.03, 25.0], [0.01, 3.49, 24.31], [1.56, 1.34, 22.82], [1.56, 12.43, 23.07], [0.01, 13.86, 22.98], [1.56, 3.48, 22.92], [0.01, 3.48, 21.56], [0.01, 13.37, 21.01]], "relaxed_positions_A": [[3.1, 10.44, 6.96], [1.55, 8.15, 7.59], [1.55, 12.73, 7.59], [3.1, 0.14, 8.18], [0.0, 6.8, 8.18], [1.55, 5.73, 9.21], [1.55, 1.22, 9.21], [1.55, 10.44, 9.28], [0.0, 8.19, 10.08], [0.0, 12.69, 10.09], [0.0, 3.48, 10.15], [1.55, 0.02, 10.99], [1.55, 6.94, 10.99], [0.0, 5.71, 11.88], [3.1, 1.25, 11.88], [3.09, 10.44, 11.85], [1.55, 8.21, 12.75], [1.55, 12.67, 12.75], [1.55, 3.48, 12.75], [3.1, 0.0, 13.65], [3.1, 6.96, 13.65], [1.55, 5.71, 14.54], [1.55, 1.25, 14.54], [1.55, 10.44, 14.54], [0.0, 8.23, 15.43], [0.0, 12.65, 15.43], [3.1, 3.48, 14.91], [1.55, 13.82, 16.37], [1.55, 7.06, 16.37], [0.0, 5.77, 17.17], [0.0, 1.19, 17.17], [0.0, 10.44, 17.4], [1.55, 8.15, 18.26], [1.55, 12.73, 18.26], [1.55, 3.48, 16.98], [0.0, 0.08, 19.05], [0.0, 6.88, 19.05], [1.55, 5.52, 19.81], [1.55, 1.44, 19.81], [0.0, 3.48, 19.01], [1.55, 4.89, 33.28], [1.55, 9.03, 33.28], [0.0, 10.44, 33.49], [1.55, 6.96, 33.28], [0.0, 6.96, 32.04], [0.0, 10.44, 31.35], [1.55, 8.38, 29.95], [1.55, 5.54, 29.95], [0.0, 6.96, 29.97], [1.55, 10.44, 29.94], [0.0, 10.44, 28.56], [0.0, 6.96, 27.91], [1.55, 4.89, 26.5], [1.55, 9.03, 26.5], [0.0, 10.44, 26.5], [1.55, 6.96, 26.5], [0.0, 6.93, 25.11], [0.0, 10.44, 24.45], [1.55, 8.43, 23.19], [1.55, 5.62, 22.93], [0.0, 7.0, 23.08], [1.55, 10.44, 22.96], [0.0, 10.44, 21.59], [0.0, 7.46, 21.09], [1.55, 11.85, 33.28], [1.55, 2.07, 33.28], [0.0, 3.48, 33.49], [1.55, 13.92, 33.28], [0.0, -0.0, 32.04], [0.0, 3.48, 31.35], [1.55, 1.42, 29.95], [1.55, 12.5, 29.95], [0.0, -0.0, 29.97], [1.55, 3.48, 29.94], [0.0, 3.48, 28.56], [0.0, 0.0, 27.91], [1.55, 11.85, 26.5], [1.55, 2.07, 26.5], [0.0, 3.48, 26.5], [1.55, 0.0, 26.5], [0.0, 0.03, 25.11], [0.0, 3.48, 24.41], [1.55, 1.35, 22.93], [1.55, 12.46, 23.19], [0.0, 13.89, 23.08], [1.55, 3.48, 23.01], [0.01, 3.48, 21.63], [0.0, 13.43, 21.09]], "largest_force_eV_per_A": 0.019}, "notes_on_the_results": {"warnings": ["The joined cell has rearranged, moving an atom of Al in Nb₂AlC by 1.8 Å, and another search could end elsewhere."]}, "run_times": ["structure search with the learned potential PET-MAD and D3 (88 atoms): 241 s on 16 vCPUs (AMD EPYC).", "r²SCAN+rVV10 relaxation of a slab in our DFT code, 7 runs (40 to 88 atoms): 62 to 349 s each on 16 vCPUs (Intel Xeon).", "r²SCAN+rVV10 single point of a slab in our DFT code, 7 runs (40 to 88 atoms): 31 to 136 s each on 16 vCPUs (Intel Xeon)."]}